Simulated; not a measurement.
{"formula": "Rb2Pu2O7", "space_group": "Imma", "property": "Bader charges", "method": {"name": "r²SCAN+U (U = 1 eV on Pu), with Bader's analysis of the density", "program": "our DFT code", "known_error": "In our tests on over 100 crystals, our DFT code's and VASP's mean charges of an element differed by 0.01 e in the median, and by about 0.3 e at most, in perchlorates, where our DFT code's match a calculation with all the electrons."}, "notes": ["Sites are numbered by element in the order of the structure's list, and are given only where an element's atoms differ by 0.05 e or more.", "A Bader charge is not an oxidation state: in a salt it's usually smaller, and in an alloy it also counts how the atoms share the space.", "Our own script averages the atoms' charges, and gives any maximum of the density on a bond between two like atoms of a non-metal or metalloid to those atoms.", "The values leave out spin–orbit coupling.", "The remaining notes are on the crystal's structure and ground state.", "With spin–orbit coupling a gap in r²SCAN+U is usually too narrow, so it needn't be nearer the real one than the gap without.", "r²SCAN+U can choose the wrong magnetic order, or give one to a crystal that really has none."], "caution": "The crystal's structure or ground state is in some doubt; see the notes after the results.", "structure": {"cell": {"a": 8.163, "b": 11.156, "c": 8.316}, "sites": [["Rb", "4a", 0, 0, 0], ["Rb", "4c", 0.25, 0.25, 0.25], ["Pu", "4b", 0, 0, 0.5], ["Pu", "4d", 0.25, 0.25, 0.75], ["O", "4e", 0, 0.25, 0.8311], ["O", "8h", 0, 0.081, 0.3122], ["O", "16j", 0.1986, 0.1232, 0.5813]], "relaxed_in": "r²SCAN+U (U = 1 eV on Pu)", "starting_structure": "a calculated one from the Alexandria database"}, "values": {"mean_charges_e": {"Rb": 0.88, "Pu": 2.73, "O": -1.03}, "charges_of_unlike_sites_e": {"O1": -1.09, "O2": -0.92, "O3": -1.07}, "mean_basin_volumes_Å3": {"Rb": 25.1, "Pu": 14.2, "O": 15.8}}, "ground_state": {"method": "r²SCAN+U", "program": "our DFT code", "energy_above_hull_meV_per_atom": 40, "magnetic_order": "ferromagnetic", "kind_of_order_is_decided_in_this_method": false}, "notes_on_the_results": {"notes": ["The remaining notes are on the crystal's structure and ground state.", "The crystal lies 40 meV per atom above another structure of this formula, one built by analogy with a form of Rb₂U₂O₇, in space group P-1.", "The ground state's moments on plutonium are the spins alone, without the orbital moments that spin–orbit coupling brings. The real moments on plutonium, and their order, may be quite different, or they may vanish.", "The magnetic order is undecided, since the lowest states are too close to rank with confidence.", "The gap depends on the order: in r²SCAN+U and on the same k-points, another state, with a net moment of 2.0 μB per formula unit, has a gap that is 0.42 eV wider."]}, "run_times": {"this_property": ["Our DFT code, r²SCAN+U single point with Bader charges (22 atoms, 5×5×5 k-mesh, spin-polarised): 53 s on 16 vCPUs (AMD EPYC)."]}}